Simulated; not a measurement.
{"formula": "AuV2S4", "space_group": "Imm2", "property": "magnetic ground state among collinear orders", "method": {"name": "r²SCAN", "program": "dft", "known_error": "On insulators without a U in our tests, it told rightly whether a magnet has a net moment or is an antiferromagnet in 124 of 135, missed measured ordered moments by 0.4 μB on average, and gave an order to 9 of 22 that really have none. Its competing phases and elements may have used one too. Put on one zero, their energies agreed within 0.13 meV per atom in nine of ten, but about one magnetic run in fifty ended in another state."}, "notes": ["The moments are spins alone, and a site's is that within a sphere whose radius is about 0.4 of its atom's shortest bond.", "A label such as S1 counts that element's sites, in the structure's order.", "The values with spin–orbit coupling rest on a further run, with no atom moved and the spins started along c. All the others leave it out."], "caution": "Some of these results are doubtful; see the notes after them.", "structure": {"cell": {"a": 3.229, "b": 14.921, "c": 5.631}, "sites": [["Au", "2a", 0, 0, 0], ["V", "4d", 0, 0.2499, 0.3329], ["S", "4d", 0, 0.1535, 1.0008], ["S", "4d", 0, 0.3463, 1.0007]], "relaxed_in": "r²SCAN", "starting_structure": "a calculated one, made by putting other elements into a structure from the Materials Project or the Crystallography Open Database and relaxing it with the learned potential PET-OMat"}, "values": {"magnetic_order": "antiferromagnetic", "kind_of_order_is_decided_in_this_method": true, "net_moment_μB_per_formula_unit": 0.0, "site_moments_μB": {"V": [1.02, -1.02, 0.73, -0.73], "S1": [0.04, -0.04], "S2": [0.06, -0.06, 0.03, -0.03]}, "with_spin_orbit": {"sizes_of_spin_moments_μB": {"V": {"from": 0.73, "to": 1.02}}}, "without_it_on_the_same_k_points": {"sizes_of_spin_moments_μB": {"V": {"from": 0.73, "to": 1.02}}}, "list_of_orders": [{"order": "spins opposed in 1/3 of the V–V pairs at 3.22 Å, 2/3 at 5.57 Å and half at 7.46 Å", "energy_meV_per_magnetic_atom": -41}, {"order": "the ground state's order (spins opposed in 1/3 of the V–V pairs at 3.22 Å, 2/3 at 5.57 Å and all at 7.46 Å)", "energy_meV_per_magnetic_atom": -41}, {"order": "spins opposed in 1/3 of the V–V pairs at 3.22 Å, 2/3 at 5.57 Å and none at 7.46 Å", "energy_meV_per_magnetic_atom": -38}, {"order": "spins opposed in 1/3 of the V–V pairs at 3.22 Å, half at 5.57 Å and 1/4 at 7.46 Å", "energy_meV_per_magnetic_atom": -31}, {"order": "parallel spins (0.4 μB on V)", "energy_meV_per_magnetic_atom": 0}]}, "ground_state": {"method": "r²SCAN", "program": "dft", "energy_above_hull_meV_per_atom": 27}, "notes_on_the_results": {"notes": ["By their coarse meshes of k-points, the list's energies can be several meV off.", "Spins are parallel out to 3.23 Å, and opposed in half of the V–V pairs at 3.25 Å.", "This is the lowest state found from 14 collinear starts. The list's distances and energies, per V, are from rougher runs with fewer k-points, on the structure relaxed from parallel spins. With the two compared states relaxed and with the full k-points, this state lies 29 meV per V below parallel spins. The order that is lowest in the list has no final run to set against this one, so the pattern of the opposed spins is in doubt. The list leaves out further states, from −19.9 up.", "In its magnetic order, a distortion shifts atoms by up to 0.02 Å, which is averaged out in the structure that is given. Before that averaging, half of V has 6 S (2 at 2.36, 3 at 2.37 and 1 at 2.38 Å) and half has 6 S (1 at 2.34, 1 at 2.35 and 4 at 2.36 Å).", "The ground state's band edges weren't searched for again with spin–orbit coupling, so its gap with that may be too wide.", "Calculated moments can open a gap as narrow as this crystal's in one that is really a metal, as r²SCAN's do in TaSe₂, though a real gap may also be wider."]}}